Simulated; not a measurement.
{"formula": "C12H16Cl4N2O6Pt", "space_group": "P-1", "property": "spin–orbit splittings at the band edges", "method": {"name": "r²SCAN with spin–orbit coupling", "program": "dft", "known_error": "In our tests on 11 semiconductors with no atom heavier than tellurium, r²SCAN's split-off energies were typically 5% under the measured ones (in Carrier and Wei, arXiv:cond-mat/0403409), while its gaps are usually too narrow, and its spin splittings have had only one test against measurement (Sakano et al., arXiv:1205.3005)."}, "notes": ["The bands, and so the gap, were made self-consistent with spin–orbit coupling, with no atom moved.", "The crystal has an inversion, which with time reversal keeps every level twofold, so no band's spins are split.", "Coordinates of k are in the reciprocal axes of the conventional cell.", "The remaining notes are on the crystal's structure and ground state.", "With spin–orbit coupling a gap in r²SCAN+rVV10 is usually too narrow, so it needn't be nearer the real one than the gap without."], "caution": "The crystal's structure or ground state is in some doubt; see the notes after the results.", "values": {"r²SCAN_gap_without_the_coupling_eV": 1.59, "r²SCAN_gap_with_the_coupling_eV": 1.33, "valence_top_at": "zone-boundary point k = (0.5, 0.5, 0.5)", "conduction_bottom_at": "zone-boundary point k = (0, 0.5, −0.5)", "valence_spin_splitting_meV": 0, "valence_spin_splitting_coefficient_α_eV_Å": 0, "conduction_spin_splitting_meV": 0, "conduction_spin_splitting_coefficient_α_eV_Å": 0}, "structure": {"cell": {"a": 6.902, "b": 8.415, "c": 8.721, "alpha": 86.2, "beta": 71.68, "gamma": 67.22}, "sites": [["N", "2i", 0.4519, 0.1724, 0.7872], ["H", "2i", 0.0428, 0.5508, 0.7943], ["H", "2i", 0.1737, 0.0477, 0.6028], ["H", "2i", 0.3118, 0.7279, 0.7107], ["H", "2i", 0.3538, 0.4075, 0.3749], ["H", "2i", 0.3818, 0.4137, 0.8831], ["H", "2i", 0.3466, 0.6874, 0.5293], ["H", "2i", 0.4098, 0.8809, 0.1753], ["H", "2i", 0.5121, 0.9319, 0.697], ["Pt", "1a", 0, 0, 0], ["C", "2i", 0.0884, 0.308, 0.6887], ["C", "2i", 0.1146, 0.6213, 0.3623], ["C", "2i", 0.1433, 0.414, 0.7691], ["C", "2i", 0.2178, 0.1322, 0.6614], ["C", "2i", 0.328, 0.3418, 0.8188], ["C", "2i", 0.4027, 0.0667, 0.7123], ["O", "2i", 0.1803, 0.7167, 0.4126], ["O", "2i", 0.2095, 0.4526, 0.3466], ["O", "2i", 0.4218, 0.6991, 0.6041], ["Cl", "2i", 0.1192, 0.1214, 0.1641], ["Cl", "2i", 0.2931, 0.7389, 0.9845]], "relaxed_in": "r²SCAN+rVV10", "starting_structure": "a measured one from the Crystallography Open Database"}, "ground_state": {"method": "r²SCAN+rVV10", "program": "dft", "energy_above_hull_meV_per_atom": 157, "magnetic_order": "none"}, "notes_on_the_results": {"notes": ["Without the coupling, the valence edge at the zone-boundary point k = (0.5, 0, 0.5) has three levels within 305 meV. With it, the second pair of levels there lies 115 meV lower than the first, and the third 755 meV lower. The closest fit to one threefold level has a split-off energy of 657 meV. That doesn't count as a value, since levels so far apart may be unrelated, and fit by chance.", "Without the coupling, the conduction edge isn't a threefold level that lies clear of the other bands, so it gets no split-off energy.", "The remaining notes are on the crystal's structure and ground state.", "In our tests on crystals of molecules, so narrow a gap in r²SCAN+rVV10 was typically 25 to 40% narrower than HSE06's."]}, "run_times": {"this_property": ["r²SCAN single point, 2 runs (41 atoms): 12 s (24 k-points) and 26 s (96 k-points) on 16 vCPUs (Intel Xeon).", "r²SCAN single point with band energies, 3 runs (41 atoms, 24 k-points): from 15 s (bands at 30 k-points) to 20 s (bands at 59 k-points) on 16 vCPUs, summing to 54 s.", "r²SCAN+SOC single point with band energies (41 atoms, 24 k-points, with a search for the band edges over many further k-points): 34 s on 16 vCPUs (Intel Xeon).", "Together these used 34 vCPU-minutes."]}}